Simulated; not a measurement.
{"formula": "FrAuNpSe3", "space_group": "Cmcm", "property": "magnetic ground state among collinear orders", "method": {"name": "r²SCAN+rVV10", "program": "dft", "known_error": "On compounds of Ce, Yb and the actinides in our tests, it told rightly whether a magnet has a net moment or is an antiferromagnet in 29 of 41, and gave moments to 30 of 43 that have no magnetic order."}, "notes": ["The moments are spins alone, and a site's is that within a sphere whose radius is about 0.4 of its atom's shortest bond.", "A label such as Se1 counts that element's sites, in the structure's order.", "The values with spin–orbit coupling rest on a further run, with no atom moved and the spins started along c. All the others leave it out. A small change in an actinide's spin doesn't show that the coupling matters little.", "Nearly all the compounds of Fr from which the hull is built are copies of like elements' compounds, so a missing competing phase is likelier than usual.", "A partly filled 5f shell has several states in r²SCAN, and a calculation can end in one that is up to 0.1 eV per atom above the lowest, with another gap and another ranking of the magnetic orders.", "The moments on neptunium are the spins alone, without the orbital moment, which opposes the spin and is usually as large or larger. The real moments on neptunium, and their order, may be quite different, or they may vanish.", "r²SCAN puts the filled 5f levels of neptunium too high and the empty ones too low, so the real gap may be much wider than r²SCAN's."], "caution": "Some of these results are doubtful; see the notes after them.", "structure": {"cell": {"a": 4.203, "b": 16.094, "c": 10.723}, "sites": [["Fr", "4c", 0, 0.2534, 0.25], ["Au", "4c", 0, 0.5427, 0.25], ["Np", "4a", 0, 0, 0], ["Se", "4c", 0, 0.9407, 0.25], ["Se", "8f", 0, 0.3816, 0.5405]], "relaxed_in": "r²SCAN+rVV10", "starting_structure": "a guess, made by putting other elements into another crystal's structure, with its cell estimated from like compounds, by learned potentials and a fit to DFT's volumes"}, "values": {"magnetic_order": "ferromagnetic", "kind_of_order_is_decided_in_this_method": false, "net_moment_μB_per_formula_unit": 3.0, "magnetisation_T": 0.19, "site_moments_μB": {"Au": -0.05, "Np": 3.11, "Se1": -0.07, "Se2": -0.07}, "with_spin_orbit": {"sizes_of_spin_moments_μB": {"Np": 2.95}, "net_spin_moment_μB_per_formula_unit": 2.89}, "without_it_on_the_same_k_points": {"sizes_of_spin_moments_μB": {"Np": 3.11}, "net_spin_moment_μB_per_formula_unit": 3.0}, "list_of_orders": [{"order": "spins opposed in all of the Np–Np pairs at 4.20 Å, none at 5.36 Å and half at 8.32 Å", "energy_meV_per_magnetic_atom": -168}, {"order": "spins opposed in all of the Np–Np pairs at 4.20 Å, half at 5.36 Å and half at 8.32 Å", "energy_meV_per_magnetic_atom": -165}, {"order": "spins opposed in all of the Np–Np pairs at 4.20 Å, all at 5.36 Å and half at 8.32 Å", "energy_meV_per_magnetic_atom": -162}, {"order": "parallel spins", "energy_meV_per_magnetic_atom": 0}]}, "ground_state": {"method": "r²SCAN+rVV10", "program": "dft", "energy_above_hull_meV_per_atom": 0}, "notes_on_the_results": {"notes": ["By their coarse meshes of k-points, the list's energies can be several meV off.", "The magnetic order is undecided, since the states that were compared may fill their orbitals differently. The values are for the one that ends lowest. The pairs that Se bridges at over 140° are Np–Se–Np at 5.36 Å (141°).", "This is the lowest state found from nine collinear starts. The list's distances and energies, per Np, are from rougher runs with fewer k-points, on the structure relaxed from parallel spins. With the two compared states relaxed and with the full k-points, the best other state lies 8.3 meV per Np higher. The list leaves out further states, from +4.5 up.", "The rougher runs and the final ones disagree by far more than their k-points explain, so they probably reached different fillings of the orbitals. So the differences from parallel spins in the list aren't couplings of the spins, and the order is in doubt."]}}